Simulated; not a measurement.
{"formula": "Ag3Cu3P2S8", "space_group": "P1", "property": "point defect", "of": {"defect": "N on S's site", "site": ["S", "1a", 0.4005, 0.5022, 0.7772]}, "method": {"name": "r²SCAN supercell at one k-point, searched from several starting structures in PBEsol, corrected for its size, and set against HSE06's band edges", "program": "VASP 6.6.1, with our DFT code for the band edges and the permittivity, and pydefect 0.10.1 for the correction", "known_error": "Twenty-four acceptors' levels were 0.26 eV from measured ones on average, and mostly too deep; formation energies were 0.5 eV off for Schottky and Frenkel pairs, nearly all in halides, and a like calculation of neutral oxygen vacancies was 0.8 eV off."}, "notes": ["N₂ is taken as no richer than at 1000 K and 1 bar, and all else is at 0 K.", "Only the nearest neighbours are listed, so longer bonds may be left out.", "The remaining notes are on the crystal's structure and ground state.", "r²SCAN puts Cu's and Ag's filled d levels too high, so such a compound's gap is typically 0.6 to 1.1 eV too narrow, and can close."], "caution": "Some of these results are doubtful; see the notes after them.", "structure": {"cell": {"a": 6.261, "b": 6.365, "c": 7.705, "alpha": 89.59, "beta": 89.63, "gamma": 89.48}, "sites": [["Ag", "1a", 0, 0, 0], ["Ag", "1a", 0.0079, 0.474, 0.7398], ["Ag", "1a", 0.4834, 0.2983, 0.4914], ["Cu", "1a", 0.0023, 0.4863, 0.2464], ["Cu", "1a", 0.4877, 0.8577, 0.7512], ["Cu", "1a", 0.494, 0.8416, 0.2468], ["P", "1a", 0.4944, 0.3482, 0.0019], ["P", "1a", 0.9805, 0.974, 0.4919], ["S", "1a", 0.313, 0.9351, 0.4967], ["S", "1a", 0.3624, 0.5026, 0.2161], ["S", "1a", 0.4001, 0.0326, 1.0012], ["S", "1a", 0.4005, 0.5022, 0.7772], ["S", "1a", 0.821, 0.363, 0.0141], ["S", "1a", 0.8521, 0.8471, 0.7159], ["S", "1a", 0.859, 0.8161, 0.278], ["S", "1a", 0.8894, 0.2846, 0.4752]], "relaxed_in": "r²SCAN", "starting_structure": "a calculated one from the Materials Project"}, "values": {"host_band_gap_eV": 2.33, "stable_charges": [0, -1], "transition_levels": [{"charges": "0/-1", "above_valence_band_eV": 0.13, "below_conduction_band_eV": 2.2, "kind": "shallow acceptor"}], "formation_energy_with_fermi_level_at_valence_band_top_eV": {"0": 2.7, "-1": 2.83}, "formation_energy_with_fermi_level_in_mid_gap_eV": 1.66, "growth_for_these_energies": {"favours_the_defect": "most", "chemical_potentials_from_elements_at_0_K_eV": {"N": -1.03, "S": -0.5}, "in_equilibrium_with": ["the phases into which the crystal would decompose, in its place", "elemental Ag", "N₂ gas at 1000 K and 1 bar", "solid Ag₃PS₄ from the Materials Project", "solid AgCu₂PS₄ from the Materials Project", "solid Cu₂P₇ from the Materials Project"]}}, "ground_state": {"method": "r²SCAN", "program": "our DFT code", "energy_above_hull_meV_per_atom": 6, "magnetic_order": "none"}, "notes_on_the_results": {"notes": ["Charges from +1 to −1 were calculated, in a supercell of 64 atoms whose images lie 11.8 Å apart. There, at one mean-value k-point, away from Γ, VASP relaxed eleven defect structures with PBEsol, and then, with r²SCAN, the best at each charge that the defect held. A relaxation stops, often at its first step in the second functional, once it is predicted to gain under 4 meV more in the first or 8 meV in the second, and that gain is counted. One that runs out of steps may have up to 50 meV left. The size correction (after Kumagai and Oba) uses a static permittivity of 9.3 to 9.9 by axis. Of three sites it is on the one that is lowest at a charge of −1, by 0.03 and 0.04 eV in PBEsol. Its other charges were started only there, and on another site its levels may differ. Of the eight sites that S has, only three were calculated.", "Aligned by the mean electrostatic potential, HSE06's valence-band top lies 0.65 eV below r²SCAN's, and its conduction-band bottom 0.21 eV above r²SCAN's, whose gap is 1.47 eV with the supercell's settings. Unless it is said below, a deep level stays put while those edges move, so its depth changes by that edge's shift.", "The level (0/−1) is shallow: no deeper state of its hole was found by a search that began in PBEsol, and a hydrogen-like model with a calculated band mass of 0.84 free-electron masses binds it by roughly 0.13 eV.", "At a charge of −1, it has 1 P at 1.57 Å, 1 Cu at 1.98 Å and 2 Ag at 2.22 to 2.28 Å, where S had 1 P at 2.07 Å, 1 Cu at 2.34 Å and 2 Ag at 2.48 to 2.61 Å, and lies 0.3 Å off the site.", "These energies put the crystal 6 meV per atom above its competing phases of other formulas, which is within the functional's error, so it is taken as level with them, which narrows the chemical potentials' range or fixes them.", "With the Fermi level at the valence-band top, the formation energy is 3.02 eV at a charge of +1. By these runs that charge is never stable, and in a larger cell the defect may not keep it."]}, "run_times": {"this_property": ["Our DFT code, r²SCAN single point (16 atoms, 36 k-points): 21 s on 4 vCPUs (AMD EPYC).", "Our DFT code, HSE06 single point with band energies (16 atoms, 54 k-points, bands at 4 k-points): 3.0 min on 32 vCPUs (AMD EPYC).", "Our DFT code, r²SCAN single point with band energies (16 atoms, 64 k-points, bands at 4 k-points): 13 s on 16 vCPUs (AMD EPYC).", "Our DFT code, r²SCAN DFPT Γ-point phonons, permittivity and Born charges with their ground state (16 atoms, 54 k-points, further k-points of its own for the field's response): 3.4 min on 16 vCPUs (AMD EPYC).", "pydefect, finite-size charge corrections, 10 runs: 2 s each on 4 vCPUs (Intel Xeon), summing to 20 s.", "Its runs, timed or not, include those on the perfect crystal, and any on an element, but not those behind its hull of competing phases."]}}